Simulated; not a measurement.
{"formula": "GaGe3Cl7", "space_group": "C2/m", "property": "spin–orbit splittings at the band edges", "method": {"name": "r²SCAN with spin–orbit coupling", "program": "dft", "known_error": "In our tests on 11 semiconductors with no atom heavier than tellurium, r²SCAN's split-off energies were typically 5% under the measured ones (in Carrier and Wei, arXiv:cond-mat/0403409), while its gaps are usually too narrow, and its spin splittings have had only one test against measurement (Sakano et al., arXiv:1205.3005)."}, "notes": ["The bands, and so the gap, were made self-consistent with spin–orbit coupling, with no atom moved.", "The crystal has an inversion, which with time reversal keeps every level twofold, so no band's spins are split.", "Coordinates of k are in the reciprocal axes of the conventional cell.", "The remaining notes are on the crystal's structure and ground state.", "The gap of a halide in r²SCAN+rVV10 is typically 25 to 35% too narrow, by our tests."], "structure": {"cell": {"a": 8.596, "b": 9.803, "c": 6.487, "beta": 106.43}, "sites": [["Ga", "2a", 0, 0, 0], ["Ge", "2b", 0, 0.5, 0], ["Ge", "4h", 0, 0.2743, 0.5], ["Cl", "2c", 0, 0, 0.5], ["Cl", "4i", 0.3422, 0, 0.2932], ["Cl", "8j", 0.1737, 0.2978, 0.2215]], "relaxed_in": "r²SCAN+rVV10", "starting_structure": "a guess, made by putting other elements into a known structure and scaling its cell"}, "values": {"r²SCAN_gap_without_the_coupling_eV": 2.41, "r²SCAN_gap_with_the_coupling_eV": 2.41, "valence_top_at": "near k = (0.02, 0.81, −0.01)", "conduction_bottom_at": "near k = (0.05, 0.39, 0.45)", "valence_spin_splitting_meV": 0, "valence_spin_splitting_coefficient_α_eV_Å": 0, "conduction_spin_splitting_meV": 0, "conduction_spin_splitting_coefficient_α_eV_Å": 0}, "ground_state": {"method": "r²SCAN+rVV10", "program": "dft", "energy_above_hull_meV_per_atom": 217, "magnetic_order": "none"}, "notes_on_the_results": {"notes": ["Without the coupling, neither edge is a threefold level that lies clear of the other bands, so no split-off energy is given."]}, "run_times": {"this_property": ["r²SCAN single point, 2 runs (11 atoms): 7 s (40 k-points) and 14 s (160 k-points) on 4 vCPUs (Intel Xeon).", "r²SCAN single point with band energies (11 atoms, 40 k-points, bands at 91 k-points): 7 s on 16 vCPUs (Intel Xeon).", "r²SCAN single point with band energies (11 atoms, 40 k-points, bands at 38 k-points): 18 s on 4 vCPUs (Intel Xeon).", "r²SCAN+SOC single point with band energies (11 atoms, 40 k-points, with a search for the band edges over many further k-points): 13 s on 16 vCPUs (Intel Xeon).", "Together these used 7.9 vCPU-minutes."]}}